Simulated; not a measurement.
{"formula": "Cu2HgSiTe3Se", "space_group": "Cm", "property": "point defect", "of": {"defect": "Eu on Hg's site"}, "method": {"name": "HSE06 supercell at one k-point, with the atoms held where r²SCAN+rVV10 left them after a search in PBEsol, and corrected for its size", "program": "VASP 6.6.1, with our DFT code for the band gap and the permittivities, and pydefect 0.10.1 for the correction", "known_error": "Levels of a 4f shell weren't checked against measurement, but in r²SCAN Eu's lay 1.1 and 2.9 eV nearer the valence band, in two crystals, than an empirical model of spectra puts them."}, "notes": ["VASP then ran HSE06 on two of the defect's structures and on the perfect cell, with the atoms held. Those are the states that were stable in r²SCAN or might become so, with any other spin that lay lowest in PBEsol but that neither of the two could hold, and the hybrid hasn't tested any other charge. The valence-band top is the perfect cell's highest level, moved by r²SCAN's step from its k-point to the true top, and the gap of 0.7 eV is HSE06's by our DFT code. Spin–orbit coupling is left out, and may narrow that gap by up to a few tenths of an eV.", "Where Eu has a partly filled d or f shell, its levels are less sure, since its structures and spins come from semilocal functionals, and a hybrid too can misplace such a shell. Spin–orbit coupling is left out, though it is strong in the f shell of Eu.", "Each charge's spin was set by Hund's rule. Only the nearest neighbours are listed, so longer bonds may be left out.", "The remaining notes are on the crystal's structure and ground state.", "r²SCAN+rVV10 puts Cu's and Ag's filled d levels too high, so such a compound's gap is typically 0.6 to 1.1 eV too narrow, and can close.", "With spin–orbit coupling a gap in r²SCAN+rVV10 is usually too narrow, so it needn't be nearer the real one than the gap without."], "caution": "Some of these results are doubtful; see the notes after them.", "values": {"host_band_gap_eV": 0.7, "stable_charges": [0], "transition_levels": []}, "structure": {"cell": {"a": 8.51, "b": 8.543, "c": 7.121, "beta": 126.05}, "sites": [["Cu", "4b", 0, 0.2365, 0], ["Hg", "2a", 0.5011, 0, 0.4891], ["Si", "2a", 0.0069, 0, 0.4757], ["Te", "2a", 0.6368, 0, 0.2091], ["Te", "4b", 0.1328, 0.2275, 0.7585], ["Se", "2a", 0.0989, 0, 0.2275]], "relaxed_in": "r²SCAN+rVV10", "starting_structure": "a calculated one from the Open Quantum Materials Database"}, "ground_state": {"method": "r²SCAN+rVV10", "program": "our DFT code", "energy_above_hull_meV_per_atom": 23, "magnetic_order": "none"}, "notes_on_the_results": {"notes": ["Charges from +1 to −1 were calculated, in a supercell of 48 atoms whose images lie 11.1 Å apart. There, at one mean-value k-point, away from Γ, VASP relaxed ten defect structures with PBEsol, and then, with r²SCAN+rVV10, the best at each charge that the defect held. A relaxation stops, often at its first step in the second functional, once it is predicted to gain under 4 meV more in the first or 8 meV in the second, and that gain is counted. One that runs out of steps may have up to 50 meV left. The size correction (after Kumagai and Oba) uses a static permittivity of 12.6 to 16.6 by axis, from our DFT code's perturbation theory with r²SCAN. That functional gives this crystal a direct gap of only 0.27 eV, so the permittivity is a rough one, from a coarse k-mesh that avoids the points of high symmetry.", "The defect is neutral at every Fermi level, with no level found in the gap. No positive state was found to be stable in the gap (though the crossing (+1/0) lies only 0.17 eV inside the valence band). No negative state was found to be stable in the gap.", "Counting from the valence-band top, the study from r²SCAN+rVV10's energies, in the same gap, has no level in the gap.", "At a charge of 0, with seven unpaired electrons and 99% of the atoms' spin on one Eu, it has 1 Se at 2.83 Å, 4 Te at 3.03 to 3.62 Å and 1 Cu at 3.42 Å, where Hg had 1 Se at 2.77 Å and 3 Te at 2.80 to 2.83 Å, and lies 1.1 Å off the site."]}, "run_times": {"this_property": ["Our DFT code, r²SCAN single point, 2 runs (8 atoms): 12 s (48 k-points) and 28 s (200 k-points) on 4 vCPUs (AMD EPYC).", "Our DFT code, r²SCAN single point with band energies (8 atoms, 5×5×5 k-mesh, bands at 172 k-points): 15 s on 16 vCPUs (AMD EPYC).", "Our DFT code, r²SCAN single point with band energies, 3 runs (8 atoms): from 11 s (100 k-points, bands at 4 k-points) to 20 s (5×5×5 k-mesh, bands at 5 k-points) on 4 vCPUs, summing to 51 s.", "Our DFT code, HSE06 single point with band energies, 2 runs (8 atoms, 75 k-points): 2.1 min (bands at 2 k-points) and 2.1 min (bands at 5 k-points) on 16 vCPUs (AMD EPYC).", "Our DFT code, HSE06 single point (8 atoms, 75 k-points): 81 s on 16 vCPUs (AMD EPYC).", "Our DFT code, r²SCAN DFPT permittivity and Born charges with their ground state (8 atoms, 45 k-points): 13 min on 4 vCPUs (Intel Xeon 6975P-C).", "Our DFT code, r²SCAN DFPT Γ-point phonons with their ground state (8 atoms, 45 k-points): 39 min on 4 vCPUs (AMD EPYC 9R45).", "pydefect, finite-size charge corrections, 11 runs: 2 to 3 s each on 4 vCPUs, summing to 29 s.", "Its runs, timed or not, include those on the perfect crystal, and the semilocal search for the defect's structures."]}}